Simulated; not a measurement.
{"formula": "AcCoSn2", "space_group": "Cmcm", "property": "Mössbauer parameters", "of": {"nucleus": "119Sn"}, "method": {"name": "r²SCAN", "program": "dft", "known_error": "In our tests its isomer shifts missed 27 measured ones by 0.12 mm/s on average, and its splittings were typically a quarter off, and too large for tin(II)."}, "notes": ["The parameters are for atoms at rest. Velocities are for the γ ray of 23.87 keV. The splitting has the sign of eQVzz, for the excited level's tabulated quadrupole moment Q of −132 mb (Stone, IAEA, INDC(NDS)-0833, 2021). A site's number counts its element's sites in the structure's order.", "The hyperfine field rests on the calculated magnetic order, leaves out its orbital and dipolar parts, and isn't given as a value. At Sb in Pd₂MnSb it was 15% too large (Phys. Rev. C 13, OSTI 7362589).", "The isomer shift is against CaSnO₃ or SnO₂, from the density at the nucleus by a straight line that is fitted to the measured shifts of 27 sites. How well it ranks similar crystals hasn't been tested.", "Spin–orbit coupling is left out, which can move the gradients at and beside Sn. In our tests it moved some heavy elements' by next to nothing, and Bi's in Bi₂Se₃ by over half.", "The gradients are those of the magnetic state, whose order, uneven filling of the orbitals or slight distortion can give a site a gradient or an asymmetry that the structure's symmetry forbids.", "The remaining notes are on the crystal's structure and ground state.", "r²SCAN puts the magnetic metals Cr, Fe and Co too low in energy beside many of their compounds, so one that has been made can seem unstable, most of all where that element is among its competing phases."], "caution": "The crystal's structure or ground state is in some doubt; see the notes after the results.", "values": {"sites": {"Sn1": {"isomer_shift_mm_per_s": 1.9, "quadrupole_splitting_mm_per_s": -1.09, "Vzz_1e21_V_per_m2": 13.0, "asymmetry": 0.22, "Vzz_axis": "along c", "contact_hyperfine_field_T": null}, "Sn2": {"isomer_shift_mm_per_s": 1.83, "quadrupole_splitting_mm_per_s": 1.38, "Vzz_1e21_V_per_m2": -16.5, "asymmetry": 0.2, "Vzz_axis": "along b", "contact_hyperfine_field_T": null}}, "mean_isomer_shift_mm_per_s": 1.87}, "structure": {"cell": {"a": 4.659, "b": 18.937, "c": 4.606}, "sites": [["Ac", "4c", 0, 0.111, 0.25], ["Co", "4c", 0, 0.3199, 0.25], ["Sn", "4c", 0, 0.4542, 0.25], ["Sn", "4c", 0, 0.75, 0.25]], "relaxed_in": "r²SCAN", "starting_structure": "a calculated one, made by putting other elements into a structure from the Materials Project or the Crystallography Open Database and relaxing it with the learned potential PET-OMat"}, "ground_state": {"method": "r²SCAN", "program": "dft", "energy_above_hull_meV_per_atom": 8, "magnetic_order": "antiferromagnetic"}, "notes_on_the_results": {"notes": ["At Sn1 the calculation gives a contact hyperfine field of size 0.2 T.", "At Sn2 the calculation gives a contact hyperfine field of size 0.5 T.", "By Löwdin's projections, Sn1's valence shell holds 1.31 s and 2.84 p electrons, of which the p orbital along the axis of Vzz holds 0.83 electrons, and the two across it 1.01 each on average; Sn2's valence shell holds 1.36 s and 2.87 p electrons, of which the p orbital along the axis of Vzz holds 1.10 electrons, and the two across it 0.88 each on average. These counts move charge from anions to cations, so they compare only between sites with like neighbours, and to about 0.03 electron. In our tests such counts followed large changes of a gradient, but not always those of about 10%. In a few test crystals an s electron was worth about +3.6 mm/s of shift, and a p electron −0.4.", "The remaining notes are on the crystal's structure and ground state.", "Only some starts reach its moments, and DFT often gives such a metal moments that the real one lacks, so this one's may not be real.", "In its magnetic order, a distortion strains the crystal by up to 0.2% and shifts atoms by up to 0.01 Å, which is averaged out in the structure that is given."]}, "run_times": {"this_property": ["r²SCAN single point with electric field gradients, 2 runs (16 atoms, spin-polarised): 2.8 min (540 k-points) and 3.0 min (240 k-points) on 16 vCPUs.", "r²SCAN single point (16 atoms, 240 k-points, spin-polarised): 5.3 min on 16 vCPUs (Intel Xeon).", "Together these used 2.9 vCPU-hours."]}}